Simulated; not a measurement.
{"material": "R-3c LaAlO₃(01-12) on Fm-3m Pd(100)", "what": "A dielectric film's permittivity, and the inverse capacitance of its ideal interface, calculated in r²SCAN+rVV10", "check_against_measurements": "The interface capacitance from this method failed its check against measurements, so it is only an ideal, abrupt interface's and shouldn't be taken for a real device's. On six measured capacitors it did worse than guessing, being about 60 m²/F too low for two of amorphous Al₂O₃, for which sapphire stood in, and from 7 too low to 9 too high for the others. The permittivities were far better than guessing, but also missed the bars that were set beforehand: the static one through a few crystals with soft modes, and the electronic one narrowly.", "cell": {"method": "Both lattices are from r²SCAN+rVV10 in VASP, and the electrode is strained to fit the film. This is the pair's smallest fit, whose faces needn't be those that would grow. The learned potential PET-MAD, with D3's dispersion, relaxed 32 placings and chose the endings and how the two lie. r²SCAN+rVV10 in our DFT code then relaxed the stack to 0.01 eV/Å, within any symmetry that it nearly had, and with the electrode's last 3 Å held where that potential left it. The DFT runs have no spin. It wasn't searched for unstable modes, and nothing tests whether the two would react.", "film": {"bulk_lattice_lengths_A": [5.35, 5.35, 13.066], "atoms": 60, "thickness_between_outer_atoms_A": 22.9, "plane_at_the_interface_before_relaxing": "1 La and 1 O"}, "electrode": {"bulk_lattice_lengths_A": [3.897, 3.897, 3.897], "atoms": 20, "thickness_between_outer_atoms_A": 8.3, "plane_at_the_interface_before_relaxing": "4 Pd", "strain_in_the_plane": "−2.9% and −3.1%"}, "shortest_distance_across": "2.16 Å, from the electrode's Pd to the film's O"}, "definitions": "The permittivity is along the film's normal. For a film of thickness t, 1/C per area is t/(ε ε₀) plus this one interface's inverse capacitance, and a capacitor's other interface adds its own. t counts from where the film would begin if all its atoms had the density of its middle, and each Å by which that plane is moved into the film adds 11.29/ε m²/F. A negative value only means that the film acts thinner than t. The added oxide thickness is the same quantity in Å of SiO₂. The electrode's imperfect screening is included. A small part of that, the Fermi level's rise within its bands, was worked out from its levels outside the program. Here t counts from 1.82 Å above the electrode's highest atom. Our DFT code's own output counts t from the input's dielectric_boundary, midway between the two sides, and lacks that small part, so it prints another value.", "with_relaxed_ions": {"method": "r²SCAN+rVV10, on 5×5 k-points with 0.15 eV of Gaussian smearing. A charged sheet over the film draws in 3×10¹² electrons per cm², and the values come from a straight line through the potential's change in the film. The ions relax in its field, at 0 K, with the film free along its normal and in shear but clamped in its plane. Constant forces cancel those that the first relaxation left.", "program": "Our DFT code (PAW, 500 eV)", "known_error": "The permittivity was a median of 4% from measurements at room temperature, on 39 crystals, but four of the five measured above 30 came out 18 to 110% too high. The inverse capacitance failed its check, and in trials on about 40 stacks a thicker film, a tighter relaxation or an electrode's finer k-mesh moved it by up to 0.8 m²/F, but for one that then fell into another structure.", "warnings": ["Some of these results are doubtful; see the notes after them."], "errors_from_the_lines_bend_and_any_leak_alone": {"permittivity": 0.5, "inverse_capacitance_m2_per_F": 0.09}, "static_permittivity": 26.2, "inverse_interface_capacitance_m2_per_F": 1.8, "added_oxide_thickness_A": 0.6, "notes_on_the_results": {"warnings": ["The gate stack's results may be inaccurate because the permittivity varies by 1.7% near the middle of the film. Use a thicker film of one material."]}}, "with_frozen_ions": {"method": "r²SCAN+rVV10, on 5×5 k-points with 0.15 eV of Gaussian smearing. A charged sheet over the film draws in 3×10¹² electrons per cm², and the values come from a straight line through the potential's change in the film. The ions are frozen.", "program": "Our DFT code (PAW, 500 eV)", "known_error": "The permittivity was 5% too high on average, against 36 measured crystals. This inverse capacitance wasn't compared with measurements. A k-mesh twice as fine moved it by up to 0.3 m²/F on ten electrodes. VASP repeated it within 0.5 on five of the six stacks that had a value in both codes.", "errors_from_the_lines_bend_and_any_leak_alone": {"permittivity": 0.02, "inverse_capacitance_m2_per_F": 0.1}, "electronic_permittivity": 4.43, "inverse_interface_capacitance_m2_per_F": 2.4, "added_oxide_thickness_A": 0.8}, "bulk_crystal": {"method": "The dielectric response of the film's bulk crystal in r²SCAN+rVV10, along the film's normal, at 0 K and in a fixed cell", "program": "our DFT code", "known_error": "Against measurements, the electronic value was 5% too high on average (41 crystals). The static one was a median of 5% off (43), but up to 60% too high where a mode is soft, and over three times too high in rutile.", "pressure_at_this_lattice_GPa": 0.5, "static_permittivity": 25.7, "electronic_permittivity": 4.44}, "structure": {"about": "As relaxed above. The first 60 atoms are the film's.", "cell_in_the_plane_A": [[5.339, 0.0], [0.0, 5.35]], "symbols": "La O O O Al Al O O La La O O O O Al Al O O La La O O O O Al Al O O La La O O O O Al Al O O La La O O O O Al Al O O La La O O O O Al Al O O La O Pd Pd Pd Pd Pd Pd Pd Pd Pd Pd Pd Pd Pd Pd Pd Pd Pd Pd Pd Pd", "positions_A": "2.62 5.17 38.57; 2.62 3.03 38.85; 3.94 1.23 37.09; 1.29 1.23 37.09; 2.62 2.62 37.07; 5.29 0.03 36.73; 1.28 4.07 36.79; 3.96 4.07 36.80; 5.28 2.70 35.12; 2.62 0.00 34.99; 5.29 0.21 34.96; 2.62 2.49 35.09; 1.26 3.98 33.28; 3.94 4.03 33.27; 5.29 0.00 33.11; 2.62 2.67 33.15; 3.97 1.36 33.01; 1.32 1.31 33.01; 2.62 0.01 31.24; 5.29 2.67 31.27; 2.62 2.86 31.25; 5.30 5.18 31.25; 3.92 1.30 29.48; 1.25 1.39 29.48; 2.63 2.68 29.36; 5.30 0.00 29.35; 1.34 4.06 29.23; 4.01 3.97 29.24; 5.30 2.68 27.47; 2.63 0.00 27.46; 5.30 0.16 27.47; 2.63 2.52 27.47; 1.23 3.95 25.68; 3.90 4.08 25.68; 5.30 0.01 25.57; 2.63 2.68 25.58; 4.04 1.41 25.47; 1.37 1.28 25.47; 2.64 0.01 23.66; 5.31 2.68 23.70; 2.63 2.82 23.69; 5.31 5.22 23.68; 3.92 1.28 21.87; 1.23 1.42 21.88; 2.64 2.69 21.82; 5.31 5.35 21.78; 1.38 4.10 21.70; 4.05 3.96 21.71; 5.32 2.68 19.95; 2.65 5.35 19.80; 5.31 0.10 19.86; 2.64 2.58 19.96; 1.30 3.96 18.06; 3.98 3.97 18.05; 5.32 0.02 17.92; 2.65 2.67 18.18; 3.99 1.41 17.96; 1.32 1.40 17.96; 5.32 2.70 16.38; 5.32 5.29 15.98; 3.99 5.31 6.00; 5.32 3.97 8.02; 3.98 5.31 10.04; 5.32 4.00 12.08; 3.96 5.31 14.31; 1.32 5.31 6.00; 2.65 3.97 8.02; 1.32 5.31 10.04; 2.65 4.01 12.10; 1.34 5.31 14.31; 3.99 2.63 6.00; 5.32 1.29 8.02; 3.98 2.63 10.06; 5.32 1.27 12.08; 3.95 2.63 14.00; 1.32 2.63 6.00; 2.65 1.29 8.02; 1.32 2.63 10.06; 2.65 1.25 12.10; 1.34 2.63 14.00"}, "run_times": ["structure search with the learned potential PET-MAD and D3 (80 atoms): 223 s on 16 vCPUs (Intel Xeon).", "r²SCAN+rVV10 relaxation of the stack in our DFT code (80 atoms): 293 s on 16 vCPUs (AMD EPYC).", "r²SCAN+rVV10 gating of the stack with frozen ions in our DFT code (80 atoms): 472 s on 16 vCPUs (AMD EPYC).", "r²SCAN+rVV10 gating of the stack with relaxed ions in our DFT code (80 atoms): 1,554 s on 32 vCPUs (AMD EPYC).", "r²SCAN+rVV10 dielectric response of the bulk crystal in our DFT code (10 atoms): 48 s on 16 vCPUs (AMD EPYC)."]}